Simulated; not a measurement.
{"formula": "Ni2Pd5Au2", "space_group": "P-1", "property": "Mössbauer parameters", "of": {"nucleus": "197Au"}, "method": {"name": "r²SCAN", "program": "dft", "known_error": "Those of linear gold(I) were 11 to 38% too small, and those of square-planar gold(III) up to 1.9 mm/s off, most of all where the measured one is near zero. These runs use the DFT code's usual PAW data, as the ground state did."}, "notes": ["The hyperfine field rests on the calculated magnetic order, leaves out its orbital and dipolar parts, which can be as large, and isn't given as a value. It has hardly been tested at this nucleus, and may be several times off.", "Spin–orbit coupling is left out, which can move the gradients at and beside Au. In our tests it moved some heavy elements' by next to nothing, and Bi's in Bi₂Se₃ by over half.", "The gradients are those of the magnetic state, whose order, uneven filling of the orbitals or slight distortion can give a site a gradient or an asymmetry that the structure's symmetry forbids.", "The remaining notes are on the crystal's structure and ground state.", "r²SCAN can give a metal moments that are too large, or that the real one lacks, and can choose the wrong order."], "values": {"sites": {"Au": {"isomer_shift_mm_per_s": null, "quadrupole_splitting_mm_per_s": 0.49, "Vzz_1e21_V_per_m2": 4.21, "asymmetry": 0.76, "Vzz_axis": "at 39° to its shortest bond (to Ni)", "contact_hyperfine_field_T": null}}}, "structure": {"cell": {"a": 4.799, "b": 4.793, "c": 6.03, "alpha": 84.41, "beta": 76.86, "gamma": 80.33}, "sites": [["Ni", "2i", 0.1205, 0.2041, 0.5599], ["Pd", "1a", 0, 0, 0], ["Pd", "2i", 0.3071, 0.6642, 0.6529], ["Pd", "2i", 0.4531, 0.899, 0.2326], ["Au", "2i", 0.2254, 0.4501, 0.1267]], "relaxed_in": "r²SCAN", "starting_structure": "a calculated one from the Alexandria database"}, "ground_state": {"method": "r²SCAN", "program": "dft", "energy_above_hull_meV_per_atom": 51, "magnetic_order": "ferromagnetic"}, "notes_on_the_results": {"notes": ["The parameters are for atoms at rest. Velocities are for the γ ray of 77.3 keV. The splitting has the sign of eQVzz, for the ground level's tabulated quadrupole moment Q of +547 mb (Stone, IAEA, INDC(NDS)-0833, 2021).", "At Au the isomer shift comes out as +1.09 mm/s.", "At Au the calculation gives a contact hyperfine field of −27.4 T, counted as positive along the crystal's net spin moment.", "By Löwdin's projections in the DFT code, Au's d orbitals hold 9.72 electrons, and dxy + dx²−y² − (dxz + dyz)/2 − dz² is −0.01, with z along the axis of Vzz. These counts move charge from anions to cations, so they compare only between sites with like neighbours, and to about 0.03 electron. A positive imbalance makes Vzz more positive, but uneven p orbitals, which aren't counted, often outweigh it.", "The isomer shift is against a source in Pt, from the density at the nucleus by a straight line that is fitted to the measured shifts of 12 sites. It misses those by nearly a fifth of their range, so the shift isn't given as a value."]}, "run_times": {"this_property": ["r²SCAN single point with electric field gradients (9 atoms, 3,146 k-points, spin-polarised): 7.3 min on 60 vCPUs (Intel Xeon).", "r²SCAN single point with electric field gradients on a coarser k-mesh as a check (9 atoms, 1,456 k-points, spin-polarised): 4.3 min on 16 vCPUs (Intel Xeon).", "r²SCAN single point (9 atoms, 768 k-points, spin-polarised): 4.4 min on 16 vCPUs (AMD EPYC).", "Together these used 9.6 vCPU-hours."]}}